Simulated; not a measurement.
{"formula": "TbScO3", "space_group": "Pnma", "property": "infrared spectrum", "method": {"name": "r²SCAN, from the harmonic vibrations at Γ and the Born charges", "program": "our DFT code", "known_error": "In our tests of r²SCAN on 200 measured infrared and Raman lines of 41 crystals, half of the frequencies were within 1.6% and nine in ten within 7%, soft ones worst, but no intensity was compared with a measurement; none of those tests used our PAW files with 4f in the core."}, "notes": ["By symmetry, the optical modes are 7Ag + 5B1g + 7B2g + 5B3g, seen in Raman spectra alone; 9B1u + 7B2u + 9B3u, seen in infrared spectra alone; and 8Au, seen in neither.", "Only a few kinds of bond are examined in naming a mode's motion, so it may also stretch others.", "The lines are at their harmonic, transverse frequencies. Stability away from Γ wasn't calculated. Intensities are areas, averaged over directions and for a mole of the formula as it's written. A relative one has the largest as 100, and is null where symmetry forbids the line. Brackets give the direction of the field that is absorbed. Only the main shares of the kinetic energy are given.", "The remaining notes are on the crystal's structure and ground state.", "Tb is calculated as trivalent, with its 4f electrons held in the core, so their moment and levels are left out. Its PAW file is pslibrary's, regenerated with an added f projector that was set by agreement with VASP.", "Tb's filled 4f level can really lie above the anions' bands, and narrow the gap greatly.", "The gap in r²SCAN is usually too narrow, unless a real 4f level lies inside it."], "caution": "The crystal's structure or ground state is in some doubt; see the notes after the results.", "structure": {"cell": {"a": 5.726, "b": 7.915, "c": 5.434}, "sites": [["Tb", "4c", 0.063, 0.25, 0.4802], ["Sc", "4a", 0, 0, 0], ["O", "4c", 0.4464, 0.25, 0.627], ["O", "8d", 0.1945, 0.5664, 0.6919]], "relaxed_in": "r²SCAN", "starting_structure": "a measured one from the Crystallography Open Database"}, "values": {"infrared_active_lines": 25, "strongest_line_cm-1": 345, "its_intensity_km_per_mol": 678, "total_intensity_km_per_mol": 5143, "highest_polar_longitudinal_frequency_cm-1": 693, "lines": [{"frequency_cm-1": 82, "symmetry": "Au", "relative_intensity": null, "raman_active": false, "kinetic_energy": "Tb 72%, O 22%"}, {"frequency_cm-1": 99, "symmetry": "B3u (∥ a)", "relative_intensity": 2, "raman_active": false, "kinetic_energy": "Tb 82%"}, {"frequency_cm-1": 106, "symmetry": "B3g", "relative_intensity": null, "raman_active": true, "kinetic_energy": "Tb 89%"}, {"frequency_cm-1": 112, "symmetry": "B1u (∥ c)", "relative_intensity": 2, "raman_active": false, "kinetic_energy": "Tb 85%"}, {"frequency_cm-1": 113, "symmetry": "Ag", "relative_intensity": null, "raman_active": true, "kinetic_energy": "Tb 97%"}, {"frequency_cm-1": 115, "symmetry": "B2g", "relative_intensity": null, "raman_active": true, "kinetic_energy": "Tb 97%"}, {"frequency_cm-1": 117, "symmetry": "B1g", "relative_intensity": null, "raman_active": true, "kinetic_energy": "Tb 76%, O 24%"}, {"frequency_cm-1": 122, "symmetry": "B2u (∥ b)", "relative_intensity": 42, "raman_active": false, "kinetic_energy": "O 71%, Tb 19%"}, {"frequency_cm-1": 127, "symmetry": "Ag", "relative_intensity": null, "raman_active": true, "kinetic_energy": "Tb 81%, O 19%"}, {"frequency_cm-1": 157, "symmetry": "Au", "relative_intensity": null, "raman_active": false, "kinetic_energy": "O 51%, Tb 26%, Sc 23%"}, {"frequency_cm-1": 160, "symmetry": "B2g", "relative_intensity": null, "raman_active": true, "kinetic_energy": "Tb 98%"}, {"frequency_cm-1": 171, "symmetry": "B1u (∥ c)", "relative_intensity": 51, "raman_active": false, "kinetic_energy": "O 55%, Tb 29%, Sc 17%"}, {"frequency_cm-1": 192, "symmetry": "B2u (∥ b)", "relative_intensity": 0, "raman_active": false, "kinetic_energy": "Sc 79%"}, {"frequency_cm-1": 199, "symmetry": "B3u (∥ a)", "relative_intensity": 36, "raman_active": false, "kinetic_energy": "O 43%, Tb 32%, Sc 26%"}, {"frequency_cm-1": 221, "symmetry": "B1g", "relative_intensity": null, "raman_active": true, "kinetic_energy": "O 83%, Tb 17%"}, {"frequency_cm-1": 225, "symmetry": "Au", "relative_intensity": null, "raman_active": false, "kinetic_energy": "Sc 82%, O 17%"}, {"frequency_cm-1": 242, "symmetry": "B3u (∥ a)", "relative_intensity": 17, "raman_active": false, "kinetic_energy": "Sc 58%, O 36%"}, {"frequency_cm-1": 250, "symmetry": "Au", "relative_intensity": null, "raman_active": false, "kinetic_energy": "Sc 67%, O 33%"}, {"frequency_cm-1": 251, "symmetry": "Ag", "relative_intensity": null, "raman_active": true, "kinetic_energy": "O 80%, Tb 20%"}, {"frequency_cm-1": 286, "symmetry": "B2u (∥ b)", "relative_intensity": 66, "raman_active": false, "kinetic_energy": "Sc 78%, O 21%"}, {"frequency_cm-1": 289, "symmetry": "B3u (∥ a)", "relative_intensity": 23, "raman_active": false, "kinetic_energy": "O 84%"}, {"frequency_cm-1": 290, "symmetry": "B1u (∥ c)", "relative_intensity": 61, "raman_active": false, "kinetic_energy": "Sc 64%, O 32%"}, {"frequency_cm-1": 296, "symmetry": "B3g", "relative_intensity": null, "raman_active": true, "kinetic_energy": "O 89%"}, {"frequency_cm-1": 302, "symmetry": "B1u (∥ c)", "relative_intensity": 2, "raman_active": false, "kinetic_energy": "Sc 63%, O 30%"}, {"frequency_cm-1": 310, "symmetry": "B2g", "relative_intensity": null, "raman_active": true, "kinetic_energy": "O 98%"}, {"frequency_cm-1": 325, "symmetry": "Ag", "relative_intensity": null, "raman_active": true, "kinetic_energy": "O 99%"}, {"frequency_cm-1": 337, "symmetry": "Au", "relative_intensity": null, "raman_active": false, "kinetic_energy": "O 50%, Sc 50%"}, {"frequency_cm-1": 340, "symmetry": "B1u (∥ c)", "relative_intensity": 5, "raman_active": false, "kinetic_energy": "O 73%, Sc 24%"}, {"frequency_cm-1": 345, "symmetry": "B3u (∥ a)", "relative_intensity": 100, "raman_active": false, "kinetic_energy": "Sc 60%, O 39%"}, {"frequency_cm-1": 347, "symmetry": "B2u (∥ b)", "relative_intensity": 26, "raman_active": false, "kinetic_energy": "O 56%, Sc 37%"}, {"frequency_cm-1": 354, "symmetry": "B2g", "relative_intensity": null, "raman_active": true, "kinetic_energy": "O 99%"}, {"frequency_cm-1": 371, "symmetry": "B3u (∥ a)", "relative_intensity": 18, "raman_active": false, "kinetic_energy": "Sc 47%, O 42%"}, {"frequency_cm-1": 380, "symmetry": "B1g", "relative_intensity": null, "raman_active": true, "kinetic_energy": "O 96%"}, {"frequency_cm-1": 382, "symmetry": "B1u (∥ c)", "relative_intensity": 77, "raman_active": false, "kinetic_energy": "Sc 52%, O 42%", "motion": "stretches Sc–O"}, {"frequency_cm-1": 385, "symmetry": "B2u (∥ b)", "relative_intensity": 71, "raman_active": false, "kinetic_energy": "Sc 67%, O 33%", "motion": "stretches Sc–O"}, {"frequency_cm-1": 387, "symmetry": "Au", "relative_intensity": null, "raman_active": false, "kinetic_energy": "Sc 59%, O 40%", "motion": "stretches Sc–O"}, {"frequency_cm-1": 434, "symmetry": "B1u (∥ c)", "relative_intensity": 44, "raman_active": false, "kinetic_energy": "O 52%, Sc 46%", "motion": "stretches Sc–O"}, {"frequency_cm-1": 435, "symmetry": "Ag", "relative_intensity": null, "raman_active": true, "kinetic_energy": "O 99%"}, {"frequency_cm-1": 438, "symmetry": "Au", "relative_intensity": null, "raman_active": false, "kinetic_energy": "O 91%", "motion": "stretches Sc–O"}, {"frequency_cm-1": 440, "symmetry": "B3u (∥ a)", "relative_intensity": 48, "raman_active": false, "kinetic_energy": "O 65%, Sc 33%", "motion": "stretches Sc–O"}, {"frequency_cm-1": 451, "symmetry": "B3g", "relative_intensity": null, "raman_active": true, "kinetic_energy": "O 100%"}, {"frequency_cm-1": 461, "symmetry": "Ag", "relative_intensity": null, "raman_active": true, "kinetic_energy": "O 100%"}, {"frequency_cm-1": 470, "symmetry": "B2u (∥ b)", "relative_intensity": 3, "raman_active": false, "kinetic_energy": "O 97%", "motion": "stretches Sc–O"}, {"frequency_cm-1": 471, "symmetry": "B2g", "relative_intensity": null, "raman_active": true, "kinetic_energy": "O 99%"}, {"frequency_cm-1": 472, "symmetry": "B3g", "relative_intensity": null, "raman_active": true, "kinetic_energy": "O 100%", "motion": "stretches Sc–O"}, {"frequency_cm-1": 477, "symmetry": "B2u (∥ b)", "relative_intensity": 18, "raman_active": false, "kinetic_energy": "O 93%", "motion": "stretches Sc–O"}, {"frequency_cm-1": 492, "symmetry": "B1g", "relative_intensity": null, "raman_active": true, "kinetic_energy": "O 100%", "motion": "stretches Sc–O"}, {"frequency_cm-1": 500, "symmetry": "B3u (∥ a)", "relative_intensity": 23, "raman_active": false, "kinetic_energy": "O 96%", "motion": "stretches Sc–O"}, {"frequency_cm-1": 502, "symmetry": "B1u (∥ c)", "relative_intensity": 0, "raman_active": false, "kinetic_energy": "O 98%"}, {"frequency_cm-1": 507, "symmetry": "Au", "relative_intensity": null, "raman_active": false, "kinetic_energy": "O 96%", "motion": "stretches Sc–O"}, {"frequency_cm-1": 508, "symmetry": "Ag", "relative_intensity": null, "raman_active": true, "kinetic_energy": "O 100%", "motion": "stretches Sc–O"}, {"frequency_cm-1": 542, "symmetry": "B1u (∥ c)", "relative_intensity": 20, "raman_active": false, "kinetic_energy": "O 95%", "motion": "stretches Sc–O"}, {"frequency_cm-1": 543, "symmetry": "B2g", "relative_intensity": null, "raman_active": true, "kinetic_energy": "O 100%"}, {"frequency_cm-1": 562, "symmetry": "B3u (∥ a)", "relative_intensity": 4, "raman_active": false, "kinetic_energy": "O 71%, Sc 28%"}, {"frequency_cm-1": 609, "symmetry": "B1g", "relative_intensity": null, "raman_active": true, "kinetic_energy": "O 97%", "motion": "stretches Sc–O"}, {"frequency_cm-1": 664, "symmetry": "B2g", "relative_intensity": null, "raman_active": true, "kinetic_energy": "O 100%", "motion": "stretches Sc–O"}, {"frequency_cm-1": 669, "symmetry": "B3g", "relative_intensity": null, "raman_active": true, "kinetic_energy": "O 100%", "motion": "stretches Sc–O"}]}, "ground_state": {"method": "r²SCAN", "program": "our DFT code", "energy_above_hull_meV_per_atom": 4, "magnetic_order_without_4f_moments": "none"}, "notes_on_the_results": {"notes": ["The Born charges, as means over directions and each element's atoms, are 3.83 for Tb, 3.98 for Sc and −2.60 for O. A line's dipole needn't follow from the mean Born charges, since their principal values run from −3.25 to −1.94 for O.", "The remaining notes are on the crystal's structure and ground state.", "Only estimates put some other structures of this formula higher, so one may still be lower. They rest partly on a stored DFT result in VASP's r²SCAN, shifted by a fit to the scale of our DFT code's r²SCAN, and partly on a structure that a learned potential relaxed, and DFT didn't."]}, "run_times": {"this_property": ["Our DFT code, r²SCAN DFPT Γ-point phonons, permittivity and Born charges with their ground state (20 atoms, 36 k-points, 144-point k-mesh for the field's response in a reduced basis): 4.5 min on 16 vCPUs (AMD EPYC)."]}}